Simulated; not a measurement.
{"formula": "K2C6O4Br2·2H2O", "space_group": "P2_1/c", "property": "dielectric response", "method": {"name": "r²SCAN perturbation theory for the field, and r²SCAN+rVV10 finite displacements for the vibrations, at 0 K", "program": "dft"}, "notes": ["Harmonic stretches of bonds to H lie several per cent above the real ones.", "Any group that turns in the real crystal, and would add to the static permittivity, is held here in one orientation.", "The indices and the reflectance, at normal incidence, hold well below the gap and above the vibrations, and the polarisability is by Clausius and Mossotti's relation. A single permittivity is a mean over directions, and the single index and the reflectance follow from the mean electronic permittivity. The principal indices are listed lowest first, and the birefringence is their spread.", "Tensors have x along a and y in the plane of a and b, and a Born tensor is that of the atom at its site's listed position, with a row for each direction of the field. An element's sites are numbered in the structure's order.", "The listed frequencies are harmonic, at Γ and transverse, with each degenerate set given once. Stability away from Γ wasn't calculated.", "The remaining notes are on the crystal's structure and ground state.", "The gap in r²SCAN+rVV10 is typically 20 to 30% too narrow, by our tests."], "caution": "The crystal's structure or ground state is in some doubt; see the notes after the results.", "values": {"static_permittivity": 5.81, "electronic_permittivity": 3.09, "ionic_permittivity": 2.71, "refractive_index": 1.76, "principal_refractive_indices": [1.621, 1.817, 1.83], "birefringence": 0.209, "reflectance_below_the_gap": 0.076, "electronic_polarisability_Å3_per_formula_unit": 25.3, "static_permittivity_tensor": [[4.5, 0, -0.25], [0, 5.84, 0], [-0.25, 0, 7.08]], "electronic_permittivity_tensor": [[2.79, 0, -0.3], [0, 3.3, 0], [-0.3, 0, 3.19]], "born_charges_e": [{"site": "K", "mean": 1.33, "tensor": [[1.21, -0.12, -0.16], [0, 1.22, 0.23], [-0.06, 0.32, 1.57]]}, {"site": "H1", "mean": 0.72, "tensor": [[0.33, 0, 0.06], [-0.04, 0.28, -0.05], [0.37, 0.09, 1.54]]}, {"site": "H2", "mean": 0.54, "tensor": [[0.42, 0.1, -0.05], [0.03, 0.64, -0.18], [-0.08, -0.38, 0.55]]}, {"site": "C1", "mean": -0.41, "tensor": [[-0.61, -0.36, 0.51], [-0.41, 0.89, -0.02], [0.54, 0.06, -1.51]]}, {"site": "C2", "mean": 1.0, "tensor": [[0.68, -0.12, -0.53], [0.15, 0.22, -0.17], [-0.94, 0.58, 2.1]]}, {"site": "C3", "mean": 1.14, "tensor": [[0.76, 0.18, -0.88], [-0.08, 0.44, 0.02], [-0.5, -0.75, 2.21]]}, {"site": "O1", "mean": -1.43, "tensor": [[-0.98, 0.31, 0.41], [0.1, -0.86, -0.2], [0.52, -0.7, -2.46]]}, {"site": "O2", "mean": -1.2, "tensor": [[-0.87, 0.02, 0.07], [0.07, -1.03, 0.14], [-0.15, 0.19, -1.72]]}, {"site": "O3", "mean": -1.36, "tensor": [[-0.81, -0.3, 0.58], [-0.05, -1.07, 0.35], [0.3, 0.94, -2.21]]}, {"site": "Br", "mean": -0.32, "tensor": [[-0.14, -0.26, 0], [-0.23, -0.73, 0], [0, -0.01, -0.07]]}], "infrared_active_frequencies_cm-1": [36, 41, 67, 68, 77, 81, 92, 92, 102, 105, 109, 130, 138, 144, 145, 162, 165, 193, 196, 220, 226, 263, 263, 312, 316, 404, 407, 520, 527, 544, 548, 549, 553, 563, 567, 787, 787, 800, 803, 840, 847, 970, 971, 1274, 1275, 1371, 1373, 1546, 1609, 1624, 1633, 1654, 1673, 3351, 3354, 3675, 3677], "permittivity_that_each_adds": [0.01, 0.02, 0.13, 0.03, 0.04, 0.35, 0.04, 0.32, 0.05, 0.26, 0.23, 0.01, 0.05, 0.16, 0.14, 0.0, 0.21, 0.02, 0.05, 0.01, 0.03, 0.02, 0.07, 0.01, 0.01, 0.0, 0.03, 0.06, 0.01, 0.0, 0.01, 0.01, 0.03, 0.0, 0.05, 0.0, 0.0, 0.03, 0.0, 0.0, 0.02, 0.0, 0.0, 0.0, 0.0, 0.01, 0.0, 0.11, 0.0, 0.0, 0.0, 0.0, 0.0, 0.03, 0.0, 0.01, 0.0], "other_optical_frequencies_cm-1": [37, 43, 46, 49, 53, 73, 79, 88, 90, 97, 102, 130, 139, 148, 150, 160, 197, 201, 205, 205, 217, 218, 261, 261, 269, 274, 390, 400, 404, 414, 515, 525, 540, 544, 555, 560, 567, 570, 786, 787, 793, 793, 818, 818, 837, 846, 1298, 1302, 1384, 1385, 1552, 1562, 1625, 1630, 1650, 1673, 3352, 3388, 3674, 3684], "highest_polar_longitudinal_frequency_cm-1": 3685}, "structure": {"cell": {"a": 3.736, "b": 9.325, "c": 14.995, "beta": 99.22}, "sites": [["K", "4e", 0.1256, 0.1682, 0.2947], ["H", "4e", 0.4891, 0.0642, 0.7529], ["H", "4e", 0.3929, 0.1274, 0.6565], ["C", "4e", 0.3722, 0.6442, 0.4965], ["C", "4e", 0.3751, 0.568, 0.5766], ["C", "4e", 0.4888, 0.5884, 0.419], ["O", "4e", 0.2762, 0.6183, 0.6465], ["O", "4e", 0.3376, 0.048, 0.6938], ["O", "4e", 0.4903, 0.6546, 0.3469], ["Br", "4e", 0.2241, 0.6613, 0.9945]], "relaxed_in": "r²SCAN+rVV10", "starting_structure": "a measured one from the Crystallography Open Database"}, "ground_state": {"method": "r²SCAN+rVV10", "program": "dft", "energy_above_hull_meV_per_atom": 252, "magnetic_order": "none"}, "notes_on_the_results": {"notes": ["Of the 2.71 that the ions add to the mean permittivity, 0.35 comes from the vibration at 81 cm⁻¹ (kinetic energy 49% K, 22% Br and 19% O), 0.32 from that at 92 cm⁻¹ (45% O, 27% K, 14% Br and 13% C) and 0.26 from that at 105 cm⁻¹ (55% K, 23% Br and 18% O). The lowest vibration that adds 0.1 or more is at 67 cm⁻¹ (49% Br, 30% K and 17% O), and adds 0.13. The polar vibrations' mean frequency, weighted by what each adds and taken over inverse squares, is 111 cm⁻¹. That leaves out those under 67 cm⁻¹, which together add only 0.03.", "The lowest optical vibration's kinetic energy is 46% Br, 28% O and 19% C, and the highest one's 94% H.", "The structure's symmetry forbids piezoelectricity.", "The remaining notes are on the crystal's structure and ground state.", "Its volume ends 5% smaller than in the measured structure from which it began."], "on_the_method": {"known_error": "In our tests against measurements, in r²SCAN, electronic permittivities of main-group and closed-shell compounds were typically 4% too high (65 crystals), and static ones under 20 were 4% off (85, mostly measured at room temperature), but no tested crystal was molecular or hydrogen-bonded."}}, "run_times": {"this_property": ["r²SCAN+rVV10 finite-difference Γ-point phonons with their ground state (40 atoms, 32 k-points): 9.4 min on 16 vCPUs (Intel Xeon).", "r²SCAN DFPT permittivity and Born charges with their ground state (40 atoms, 32 k-points, further k-points of its own for the field's response): 1.9 min on 16 vCPUs (Intel Xeon).", "Together these used 3.0 vCPU-hours."]}}